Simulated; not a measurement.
{"material": "amorphous Sm₀.₉Al₀.₁O₁.₅ on GaN", "family": "amorphous insulators on GaN and silicon carbide", "design": {"channel": "GaN", "host": "Sm", "guest": "Al", "share": 0.1, "nitrogen": 0}, "what": "one periodic stack of amorphous Sm₀.₉Al₀.₁O₁.₅ and GaN(0001), with two interfaces", "formula": "Al4Ga120Sm36H18N120O69", "method": "Quenched from the melt with the learned potential PET-MAD, and partly relaxed in r²SCAN (our DFT code) with the channel's inner planes held. The barriers use this stack's line-up, HSE06 edges for the channel, and dielectric-dependent PBE0 edges for the vibrating glass. The channel is two mirrored halves, whose backs are capped with hydrogen and face each other across a gap.", "check_against_measurements": {"summary": "Barriers for holes were compared with 18 photoemission values from three groups, mostly of simple oxides on GaN. A change of insulator within one group's values was 0.63 eV off, against 1.03 eV for predicting no change, but among the metal oxides alone it was hardly better than predicting no change. Barriers for electrons failed the same check (1.6 eV off, no better than no change), and oxynitrides, the interface's own dipole and the other properties are unchecked.", "properties": {"barrier for holes": {"bar": "missed, with an error in a change of 0.63 eV, where 0.5 was allowed and predicting no change gives 1.03", "least_change_taken_as_resolved": "0.65 eV"}}, "failed": {"barrier for electrons": "an error in a change of 1.63 eV, against a bar of 0.50 and 1.60 for predicting no change"}}, "known_limit": "Against 12 measured cases on GaN and SiC, ten of this method's conduction edges were within about 0.8 eV, as often high as low. MgO's was about 3 eV too low, and that of an oxide of Al and Ti 1.5 eV too high. So a change in the barrier for electrons between insulators was no better than predicting none. Where our DFT code holds a lanthanide's 4f shell in the core, it uses pslibrary's PAW files with an added f projector. That projector was set by agreement with VASP, so a repeat in VASP isn't wholly independent.", "caveats": ["The learned potential treated Sm as Y. DFT has Sm with its 4f shell in the core, so the edges leave out any 4f levels.", "By our own rule, a cell is partly crystallised if its cations' strongest Bragg peak is over half a perfect crystal's. Glassy ones have 0.15 to 0.4 of it, and some lie between.", "The hybrid's gaps of these glasses can miss those of real films by about 2 eV either way. Silica's is 9.9 eV against a measured 8.9 (Afanas'ev and Stesmans, 2000), and MgO's barriers on GaN are 2.3 eV for holes and 0.1 for electrons, against a measured 1.2 and 2.8 (Supardan and colleagues, 2019)."], "quench_ps": 13.8, "partly_crystallised": false, "strongest_bragg_peak_of_the_cations": 0.398, "barriers_ev": {"electrons": 1.722, "holes": 0.46}, "r2scan_gap_at_one_k_point_ev": 2.397, "largest_force_left_ev_angstrom": 0.04, "structure_from_learned_potential": {"lattice_angstrom": [[9.567, 5.524, 0.0], [-9.567, 5.524, 0.0], [0.0, 0.0, 45.479]], "sites_fractional": [["Ga", 0.0003, 0.5046, 0.6167], ["Ga", 0.1708, 0.8374, 0.6178], ["Ga", 0.0082, 0.0047, 0.6198], ["Ga", 0.1732, 0.3396, 0.6163], ["Ga", 0.3328, 0.6713, 0.6185], ["Ga", 0.3373, 0.1699, 0.6079], ["Ga", 0.5009, 0.5058, 0.6174], ["Ga", 0.6697, 0.8377, 0.6184], ["Ga", 0.5063, 0.0051, 0.6139], ["Ga", 0.6707, 0.336, 0.617], ["Ga", 0.8297, 0.666, 0.6188], ["Ga", 0.8361, 0.172, 0.6161], ["N", 0.1688, 0.6716, 0.6027], ["N", 0.3354, 0.0018, 0.6016], ["N", 0.1694, 0.1693, 0.6022], ["N", 0.3368, 0.5074, 0.6024], ["N", 0.5021, 0.8353, 0.6029], ["N", 0.504, 0.3384, 0.6028], ["N", 0.6686, 0.6714, 0.603], ["N", 0.8401, 0.0043, 0.6043], ["N", 0.6714, 0.1724, 0.6011], ["N", 0.8327, 0.5025, 0.6026], ["N", 0.0011, 0.8353, 0.6047], ["N", 0.0039, 0.3375, 0.603], ["Ga", 0.1671, 0.667, 0.5601], ["Ga", 0.3328, 0.9977, 0.5584], ["Ga", 0.1644, 0.1664, 0.5589], ["Ga", 0.3339, 0.5017, 0.56], ["Ga", 0.5002, 0.8321, 0.5601], ["Ga", 0.5032, 0.3367, 0.5589], ["Ga", 0.6675, 0.6679, 0.5604], ["Ga", 0.8341, 0.9999, 0.5608], ["Ga", 0.6679, 0.1679, 0.559], ["Ga", 0.8337, 0.5009, 0.56], ["Ga", 0.9995, 0.8331, 0.561], ["Ga", 0.0003, 0.334, 0.56], ["N", 0.0, 0.5, 0.5458], ["N", 0.1667, 0.8333, 0.5458], ["N", 0.0, 0.0, 0.5458], ["N", 0.1667, 0.3333, 0.5458], ["N", 0.3333, 0.6667, 0.5458], ["N", 0.3333, 0.1667, 0.5458], ["N", 0.5, 0.5, 0.5458], ["N", 0.6667, 0.8333, 0.5458], ["N", 0.5, 0.0, 0.5458], ["N", 0.6667, 0.3333, 0.5458], ["N", 0.8333, 0.6667, 0.5458], ["N", 0.8333, 0.1667, 0.5458], ["Ga", 0.0, 0.5, 0.5027], ["Ga", 0.1667, 0.8333, 0.5027], ["Ga", 0.0, 0.0, 0.5027], ["Ga", 0.1667, 0.3333, 0.5027], ["Ga", 0.3333, 0.6667, 0.5027], ["Ga", 0.3333, 0.1667, 0.5027], ["Ga", 0.5, 0.5, 0.5027], ["Ga", 0.6667, 0.8333, 0.5027], ["Ga", 0.5, 0.0, 0.5027], ["Ga", 0.6667, 0.3333, 0.5027], ["Ga", 0.8333, 0.6667, 0.5027], ["Ga", 0.8333, 0.1667, 0.5027], ["N", 0.1667, 0.6667, 0.4886], ["N", 0.3333, 1.0, 0.4886], ["N", 0.1667, 0.1667, 0.4886], ["N", 0.3333, 0.5, 0.4886], ["N", 0.5, 0.8333, 0.4886], ["N", 0.5, 0.3333, 0.4886], ["N", 0.6667, 0.6667, 0.4886], ["N", 0.8333, 1.0, 0.4886], ["N", 0.6667, 0.1667, 0.4886], ["N", 0.8333, 0.5, 0.4886], ["N", 0.0, 0.8333, 0.4886], ["N", 1.0, 0.3333, 0.4886], ["Ga", 0.1667, 0.6667, 0.4456], ["Ga", 0.3333, 1.0, 0.4456], ["Ga", 0.1667, 0.1667, 0.4456], ["Ga", 0.3333, 0.5, 0.4456], ["Ga", 0.5, 0.8333, 0.4456], ["Ga", 0.5, 0.3333, 0.4456], ["Ga", 0.6667, 0.6667, 0.4456], ["Ga", 0.8333, 1.0, 0.4456], ["Ga", 0.6667, 0.1667, 0.4456], ["Ga", 0.8333, 0.5, 0.4456], ["Ga", 0.0, 0.8333, 0.4456], ["Ga", 1.0, 0.3333, 0.4456], ["N", 0.0, 0.5, 0.4315], ["N", 0.1667, 0.8333, 0.4315], ["N", 0.0, 0.0, 0.4315], ["N", 0.1667, 0.3333, 0.4315], ["N", 0.3333, 0.6667, 0.4315], ["N", 0.3333, 0.1667, 0.4315], ["N", 0.5, 0.5, 0.4315], ["N", 0.6667, 0.8333, 0.4315], ["N", 0.5, 0.0, 0.4315], ["N", 0.6667, 0.3333, 0.4315], ["N", 0.8333, 0.6667, 0.4315], ["N", 0.8333, 0.1667, 0.4315], ["Ga", 0.0, 0.5, 0.3885], ["Ga", 0.1667, 0.8333, 0.3885], ["Ga", 0.0, 0.0, 0.3885], ["Ga", 0.1667, 0.3333, 0.3885], ["Ga", 0.3333, 0.6667, 0.3885], ["Ga", 0.3333, 0.1667, 0.3885], ["Ga", 0.5, 0.5, 0.3885], ["Ga", 0.6667, 0.8333, 0.3885], ["Ga", 0.5, 0.0, 0.3885], ["Ga", 0.6667, 0.3333, 0.3885], ["Ga", 0.8333, 0.6667, 0.3885], ["Ga", 0.8333, 0.1667, 0.3885], ["N", 0.1667, 0.6667, 0.3744], ["N", 0.3333, 1.0, 0.3744], ["N", 0.1667, 0.1667, 0.3744], ["N", 0.3333, 0.5, 0.3744], ["N", 0.5, 0.8333, 0.3744], ["N", 0.5, 0.3333, 0.3744], ["N", 0.6667, 0.6667, 0.3744], ["N", 0.8333, 1.0, 0.3744], ["N", 0.6667, 0.1667, 0.3744], ["N", 0.8333, 0.5, 0.3744], ["N", 0.0, 0.8333, 0.3744], ["N", 1.0, 0.3333, 0.3744], ["H", 0.3333, 1.0, 0.352], ["H", 0.1667, 0.1667, 0.352], ["H", 0.3333, 0.5, 0.352], ["H", 0.5, 0.8333, 0.352], ["H", 0.6667, 0.6667, 0.352], ["H", 0.6667, 0.1667, 0.352], ["H", 0.8333, 0.5, 0.352], ["H", 0.0, 0.8333, 0.352], ["H", 1.0, 0.3333, 0.352], ["Ga", 0.0011, 0.5006, 0.0073], ["Ga", 0.1739, 0.8395, 0.0], ["Ga", 0.9983, 0.9988, 0.999], ["Ga", 0.1757, 0.347, 0.0006], ["Ga", 0.3385, 0.6764, 0.9983], ["Ga", 0.3232, 0.1636, 0.0008], ["Ga", 0.5067, 0.4973, 0.0014], ["Ga", 0.6623, 0.8217, 0.9991], ["Ga", 0.504, 0.0122, 0.9998], ["Ga", 0.6687, 0.3341, 0.998], ["Ga", 0.8456, 0.671, 0.0007], ["Ga", 0.8369, 0.161, 0.9985], ["N", 0.169, 0.6683, 0.0138], ["N", 0.3357, 0.0042, 0.0153], ["N", 0.1596, 0.1709, 0.0146], ["N", 0.3445, 0.5116, 0.0141], ["N", 0.5041, 0.8414, 0.0131], ["N", 0.4996, 0.3269, 0.014], ["N", 0.6739, 0.663, 0.0148], ["N", 0.8295, 0.9932, 0.0134], ["N", 0.6766, 0.1729, 0.0133], ["N", 0.8331, 0.4982, 0.0147], ["N", 0.0077, 0.8392, 0.0146], ["N", 0.0002, 0.3323, 0.0138], ["Ga", 0.169, 0.6687, 0.0577], ["Ga", 0.3339, 0.0007, 0.0574], ["Ga", 0.1652, 0.1664, 0.0571], ["Ga", 0.3354, 0.502, 0.057], ["Ga", 0.501, 0.8351, 0.0564], ["Ga", 0.4998, 0.3318, 0.0569], ["Ga", 0.6675, 0.6666, 0.0573], ["Ga", 0.8326, 0.9988, 0.0565], ["Ga", 0.6683, 0.1678, 0.0564], ["Ga", 0.831, 0.4993, 0.0579], ["Ga", 0.0011, 0.8347, 0.0571], ["Ga", 0.9997, 0.3309, 0.0576], ["N", 0.0, 0.5, 0.0712], ["N", 0.1667, 0.8333, 0.0712], ["N", 0.0, 0.0, 0.0712], ["N", 0.1667, 0.3333, 0.0712], ["N", 0.3333, 0.6667, 0.0712], ["N", 0.3333, 0.1667, 0.0712], ["N", 0.5, 0.5, 0.0712], ["N", 0.6667, 0.8333, 0.0712], ["N", 0.5, 0.0, 0.0712], ["N", 0.6667, 0.3333, 0.0712], ["N", 0.8333, 0.6667, 0.0712], ["N", 0.8333, 0.1667, 0.0712], ["Ga", 0.0, 0.5, 0.1142], ["Ga", 0.1667, 0.8333, 0.1142], ["Ga", 0.0, 0.0, 0.1142], ["Ga", 0.1667, 0.3333, 0.1142], ["Ga", 0.3333, 0.6667, 0.1142], ["Ga", 0.3333, 0.1667, 0.1142], ["Ga", 0.5, 0.5, 0.1142], ["Ga", 0.6667, 0.8333, 0.1142], ["Ga", 0.5, 0.0, 0.1142], ["Ga", 0.6667, 0.3333, 0.1142], ["Ga", 0.8333, 0.6667, 0.1142], ["Ga", 0.8333, 0.1667, 0.1142], ["N", 0.1667, 0.6667, 0.1283], ["N", 0.3333, 1.0, 0.1283], ["N", 0.1667, 0.1667, 0.1283], ["N", 0.3333, 0.5, 0.1283], ["N", 0.5, 0.8333, 0.1283], ["N", 0.5, 0.3333, 0.1283], ["N", 0.6667, 0.6667, 0.1283], ["N", 0.8333, 1.0, 0.1283], ["N", 0.6667, 0.1667, 0.1283], ["N", 0.8333, 0.5, 0.1283], ["N", 0.0, 0.8333, 0.1283], ["N", 1.0, 0.3333, 0.1283], ["Ga", 0.1667, 0.6667, 0.1713], ["Ga", 0.3333, 1.0, 0.1713], ["Ga", 0.1667, 0.1667, 0.1713], ["Ga", 0.3333, 0.5, 0.1713], ["Ga", 0.5, 0.8333, 0.1713], ["Ga", 0.5, 0.3333, 0.1713], ["Ga", 0.6667, 0.6667, 0.1713], ["Ga", 0.8333, 1.0, 0.1713], ["Ga", 0.6667, 0.1667, 0.1713], ["Ga", 0.8333, 0.5, 0.1713], ["Ga", 0.0, 0.8333, 0.1713], ["Ga", 1.0, 0.3333, 0.1713], ["N", 0.0, 0.5, 0.1854], ["N", 0.1667, 0.8333, 0.1854], ["N", 0.0, 0.0, 0.1854], ["N", 0.1667, 0.3333, 0.1854], ["N", 0.3333, 0.6667, 0.1854], ["N", 0.3333, 0.1667, 0.1854], ["N", 0.5, 0.5, 0.1854], ["N", 0.6667, 0.8333, 0.1854], ["N", 0.5, 0.0, 0.1854], ["N", 0.6667, 0.3333, 0.1854], ["N", 0.8333, 0.6667, 0.1854], ["N", 0.8333, 0.1667, 0.1854], ["Ga", 0.0, 0.5, 0.2284], ["Ga", 0.1667, 0.8333, 0.2284], ["Ga", 0.0, 0.0, 0.2284], ["Ga", 0.1667, 0.3333, 0.2284], ["Ga", 0.3333, 0.6667, 0.2284], ["Ga", 0.3333, 0.1667, 0.2284], ["Ga", 0.5, 0.5, 0.2284], ["Ga", 0.6667, 0.8333, 0.2284], ["Ga", 0.5, 0.0, 0.2284], ["Ga", 0.6667, 0.3333, 0.2284], ["Ga", 0.8333, 0.6667, 0.2284], ["Ga", 0.8333, 0.1667, 0.2284], ["N", 0.1667, 0.6667, 0.2425], ["N", 0.3333, 1.0, 0.2425], ["N", 0.1667, 0.1667, 0.2425], ["N", 0.3333, 0.5, 0.2425], ["N", 0.5, 0.8333, 0.2425], ["N", 0.5, 0.3333, 0.2425], ["N", 0.6667, 0.6667, 0.2425], ["N", 0.8333, 1.0, 0.2425], ["N", 0.6667, 0.1667, 0.2425], ["N", 0.8333, 0.5, 0.2425], ["N", 0.0, 0.8333, 0.2425], ["N", 1.0, 0.3333, 0.2425], ["H", 0.3333, 1.0, 0.2649], ["H", 0.1667, 0.1667, 0.2649], ["H", 0.3333, 0.5, 0.2649], ["H", 0.5, 0.8333, 0.2649], ["H", 0.6667, 0.6667, 0.2649], ["H", 0.6667, 0.1667, 0.2649], ["H", 0.8333, 0.5, 0.2649], ["H", 0.0, 0.8333, 0.2649], ["H", 1.0, 0.3333, 0.2649], ["O", 0.4574, 0.3219, 0.776], ["O", 0.3978, 0.2213, 0.8498], ["Sm", 0.8541, 0.0233, 0.6816], ["O", 0.5996, 0.4083, 0.8984], ["Sm", 0.7851, 0.7537, 0.7484], ["O", 0.2047, 0.7993, 0.897], ["O", 0.3221, 0.3413, 0.9141], ["O", 0.5163, 0.0342, 0.6534], ["O", 0.9109, 0.8096, 0.8381], ["O", 0.4373, 0.0951, 0.9017], ["O", 0.1409, 0.7244, 0.771], ["Sm", 0.6146, 0.965, 0.7474], ["O", 0.8469, 0.6163, 0.7809], ["O", 0.8329, 0.755, 0.9108], ["Sm", 0.42, 0.4273, 0.8711], ["Sm", 0.6126, 0.2652, 0.8653], ["O", 0.8189, 0.6446, 0.659], ["Sm", 0.739, 0.7294, 0.8659], ["O", 0.0354, 0.0328, 0.6603], ["Sm", 0.6478, 0.4812, 0.8009], ["O", 0.6137, 0.6174, 0.7164], ["O", 0.3839, 0.7491, 0.8512], ["Sm", 0.5161, 0.2088, 0.7374], ["O", 0.7975, 0.9512, 0.7272], ["O", 0.6238, 0.1104, 0.708], ["O", 0.4302, 0.3148, 0.7092], ["Sm", 0.3763, 0.8967, 0.6855], ["O", 0.0353, 0.2451, 0.8934], ["O", 0.9569, 0.7518, 0.7238], ["Sm", 0.7732, 0.9159, 0.9305], ["O", 0.6683, 0.8389, 0.8325], ["Al", 0.9653, 0.3364, 0.8721], ["Sm", 0.5932, 0.9218, 0.866], ["Sm", 0.4704, 0.6562, 0.812], ["O", 0.8268, 0.9701, 0.8798], ["O", 0.3509, 0.7058, 0.9581], ["Sm", 0.145, 0.9321, 0.747], ["Sm", 0.2816, 0.6679, 0.7471], ["O", 0.2028, 0.8308, 0.8397], ["Sm", 0.2757, 0.2127, 0.8089], ["O", 0.0176, 0.2374, 0.7044], ["Sm", 0.3971, 0.5554, 0.9379], ["O", 0.7228, 0.3673, 0.826], ["O", 0.9249, 0.2455, 0.8375], ["Sm", 0.8988, 0.9926, 0.816], ["O", 0.2028, 0.8569, 0.9605], ["O", 0.5312, 0.6361, 0.8981], ["O", 0.0032, 0.5182, 0.6565], ["Al", 0.0108, 0.0871, 0.8776], ["O", 0.3329, 0.994, 0.7222], ["O", 0.8899, 0.6651, 0.962], ["O", 0.846, 0.1411, 0.9573], ["Sm", 0.398, 0.9446, 0.806], ["Sm", 0.1148, 0.4029, 0.8099], ["Sm", 0.0396, 0.8401, 0.9326], ["O", 0.5665, 0.1084, 0.7744], ["O", 0.7905, 0.0508, 0.7815], ["Sm", 0.1221, 0.2061, 0.9369], ["O", 0.2731, 0.1575, 0.9619], ["O", 0.189, 0.3933, 0.9615], ["O", 0.9766, 0.9799, 0.9578], ["Sm", 0.4507, 0.2519, 0.9344], ["O", 0.2937, 0.5222, 0.7772], ["O", 0.0899, 0.2094, 0.7925], ["Sm", 0.6442, 0.4715, 0.687], ["O", 0.452, 0.8146, 0.7805], ["Sm", 0.4965, 0.6689, 0.6838], ["O", 0.1961, 0.3445, 0.6556], ["Sm", 0.4318, 0.4693, 0.7452], ["O", 0.459, 0.8034, 0.717], ["O", 0.5082, 0.5081, 0.6571], ["O", 0.1008, 0.0306, 0.9027], ["Sm", 0.3777, 0.887, 0.932], ["Al", 0.6644, 0.17, 0.6714], ["Sm", 0.76, 0.2149, 0.8032], ["O", 0.9465, 0.3641, 0.7744], ["O", 0.5083, 0.0655, 0.9608], ["Sm", 0.2108, 0.2131, 0.6902], ["O", 0.0983, 0.6011, 0.7142], ["Sm", 0.7087, 0.1855, 0.9323], ["O", 0.8123, 0.17, 0.6568], ["Sm", 0.0325, 0.7816, 0.8063], ["O", 0.0922, 0.5177, 0.8614], ["O", 0.6394, 0.7603, 0.9602], ["Sm", 0.2461, 0.0132, 0.8707], ["Sm", 0.011, 0.6964, 0.681], ["O", 0.5881, 0.5547, 0.839], ["O", 0.5727, 0.0696, 0.8387], ["O", 0.5097, 0.4706, 0.9609], ["Sm", 0.9298, 0.5304, 0.7489], ["O", 0.3038, 0.4236, 0.8316], ["O", 0.3052, 0.5085, 0.7135], ["Sm", 0.98, 0.1538, 0.7503], ["O", 0.6785, 0.3502, 0.9566], ["O", 0.9591, 0.9079, 0.7783], ["Al", 0.2112, 0.7047, 0.864], ["O", 0.7199, 0.4105, 0.7283], ["O", 0.3287, 0.6819, 0.6592], ["Sm", 0.1219, 0.4533, 0.6842], ["O", 0.1906, 0.8575, 0.6583], ["O", 0.2444, 0.0064, 0.7926], ["O", 0.1015, 0.0891, 0.8457], ["O", 0.6063, 0.9634, 0.9148], ["O", 0.6721, 0.8475, 0.6589], ["O", 0.6629, 0.3181, 0.6577], ["Sm", 0.7043, 0.563, 0.9348], ["O", 0.5929, 0.6294, 0.7766], ["O", 0.8046, 0.2915, 0.8904], ["O", 0.1423, 0.1152, 0.7327]]}, "structure_after_r2scan": {"lattice_angstrom": [[9.567, 5.524, 0.0], [-9.567, 5.524, 0.0], [0.0, 0.0, 45.479]], "sites_fractional": [["Ga", 0.9955, 0.5048, 0.6154], ["Ga", 0.1692, 0.8373, 0.616], ["Ga", 0.0042, 0.9996, 0.619], ["Ga", 0.1714, 0.338, 0.6156], ["Ga", 0.3262, 0.6684, 0.6165], ["Ga", 0.3351, 0.1678, 0.6083], ["Ga", 0.4996, 0.5005, 0.6152], ["Ga", 0.6594, 0.8309, 0.6174], ["Ga", 0.5044, 0.0041, 0.6118], ["Ga", 0.6685, 0.3331, 0.616], ["Ga", 0.827, 0.6659, 0.6176], ["Ga", 0.8349, 0.1706, 0.6158], ["N", 0.1633, 0.6696, 0.6013], ["N", 0.3341, 0.0014, 0.6005], ["N", 0.1665, 0.1665, 0.6022], ["N", 0.3348, 0.5052, 0.6018], ["N", 0.4962, 0.8325, 0.6015], ["N", 0.5022, 0.3336, 0.6014], ["N", 0.6653, 0.6693, 0.602], ["N", 0.835, 0.0003, 0.6045], ["N", 0.6721, 0.1714, 0.6003], ["N", 0.8278, 0.5014, 0.6017], ["N", 0.9987, 0.8333, 0.6034], ["N", 0.0021, 0.3371, 0.6028], ["Ga", 0.1665, 0.6669, 0.5594], ["Ga", 0.3327, 0.9982, 0.558], ["Ga", 0.1642, 0.1662, 0.559], ["Ga", 0.3338, 0.5014, 0.5596], ["Ga", 0.4996, 0.8317, 0.5594], ["Ga", 0.5025, 0.3353, 0.5586], ["Ga", 0.6675, 0.6678, 0.5599], ["Ga", 0.8333, 0.9995, 0.5609], ["Ga", 0.6684, 0.1683, 0.5586], ["Ga", 0.8328, 0.5008, 0.5597], ["Ga", 0.9991, 0.8329, 0.5606], ["Ga", 1.0, 0.3341, 0.56], ["N", 0.0, 0.5, 0.5458], ["N", 0.1667, 0.8333, 0.5458], ["N", 0.0, 0.0, 0.5458], ["N", 0.1667, 0.3333, 0.5458], ["N", 0.3333, 0.6667, 0.5458], ["N", 0.3333, 0.1667, 0.5458], ["N", 0.5, 0.5, 0.5458], ["N", 0.6667, 0.8333, 0.5458], ["N", 0.5, 0.0, 0.5458], ["N", 0.6667, 0.3333, 0.5458], ["N", 0.8333, 0.6667, 0.5458], ["N", 0.8333, 0.1667, 0.5458], ["Ga", 0.0, 0.5, 0.5027], ["Ga", 0.1667, 0.8333, 0.5027], ["Ga", 0.0, 0.0, 0.5027], ["Ga", 0.1667, 0.3333, 0.5027], ["Ga", 0.3333, 0.6667, 0.5027], ["Ga", 0.3333, 0.1667, 0.5027], ["Ga", 0.5, 0.5, 0.5027], ["Ga", 0.6667, 0.8333, 0.5027], ["Ga", 0.5, 0.0, 0.5027], ["Ga", 0.6667, 0.3333, 0.5027], ["Ga", 0.8333, 0.6667, 0.5027], ["Ga", 0.8333, 0.1667, 0.5027], ["N", 0.1667, 0.6667, 0.4886], ["N", 0.3333, 1.0, 0.4886], ["N", 0.1667, 0.1667, 0.4886], ["N", 0.3333, 0.5, 0.4886], ["N", 0.5, 0.8333, 0.4886], ["N", 0.5, 0.3333, 0.4886], ["N", 0.6667, 0.6667, 0.4886], ["N", 0.8333, 1.0, 0.4886], ["N", 0.6667, 0.1667, 0.4886], ["N", 0.8333, 0.5, 0.4886], ["N", 0.0, 0.8333, 0.4886], ["N", 1.0, 0.3333, 0.4886], ["Ga", 0.1667, 0.6667, 0.4456], ["Ga", 0.3333, 1.0, 0.4456], ["Ga", 0.1667, 0.1667, 0.4456], ["Ga", 0.3333, 0.5, 0.4456], ["Ga", 0.5, 0.8333, 0.4456], ["Ga", 0.5, 0.3333, 0.4456], ["Ga", 0.6667, 0.6667, 0.4456], ["Ga", 0.8333, 1.0, 0.4456], ["Ga", 0.6667, 0.1667, 0.4456], ["Ga", 0.8333, 0.5, 0.4456], ["Ga", 0.0, 0.8333, 0.4456], ["Ga", 1.0, 0.3333, 0.4456], ["N", 0.0, 0.5, 0.4315], ["N", 0.1667, 0.8333, 0.4315], ["N", 0.0, 0.0, 0.4315], ["N", 0.1667, 0.3333, 0.4315], ["N", 0.3333, 0.6667, 0.4315], ["N", 0.3333, 0.1667, 0.4315], ["N", 0.5, 0.5, 0.4315], ["N", 0.6667, 0.8333, 0.4315], ["N", 0.5, 0.0, 0.4315], ["N", 0.6667, 0.3333, 0.4315], ["N", 0.8333, 0.6667, 0.4315], ["N", 0.8333, 0.1667, 0.4315], ["Ga", 0.0, 0.5, 0.3885], ["Ga", 0.1667, 0.8333, 0.3885], ["Ga", 0.0, 0.0, 0.3885], ["Ga", 0.1667, 0.3333, 0.3885], ["Ga", 0.3333, 0.6667, 0.3885], ["Ga", 0.3333, 0.1667, 0.3885], ["Ga", 0.5, 0.5, 0.3885], ["Ga", 0.6667, 0.8333, 0.3885], ["Ga", 0.5, 0.0, 0.3885], ["Ga", 0.6667, 0.3333, 0.3885], ["Ga", 0.8333, 0.6667, 0.3885], ["Ga", 0.8333, 0.1667, 0.3885], ["N", 0.1667, 0.6667, 0.3744], ["N", 0.3333, 1.0, 0.3744], ["N", 0.1667, 0.1667, 0.3744], ["N", 0.3333, 0.5, 0.3744], ["N", 0.5, 0.8333, 0.3744], ["N", 0.5, 0.3333, 0.3744], ["N", 0.6667, 0.6667, 0.3744], ["N", 0.8333, 1.0, 0.3744], ["N", 0.6667, 0.1667, 0.3744], ["N", 0.8333, 0.5, 0.3744], ["N", 0.0, 0.8333, 0.3744], ["N", 1.0, 0.3333, 0.3744], ["H", 0.3333, 1.0, 0.352], ["H", 0.1667, 0.1667, 0.352], ["H", 0.3333, 0.5, 0.352], ["H", 0.5, 0.8333, 0.352], ["H", 0.6667, 0.6667, 0.352], ["H", 0.6667, 0.1667, 0.352], ["H", 0.8333, 0.5, 0.352], ["H", 0.0, 0.8333, 0.352], ["H", 1.0, 0.3333, 0.352], ["Ga", 0.9985, 0.4988, 0.0069], ["Ga", 0.1722, 0.8364, 0.0011], ["Ga", 0.9956, 0.9933, 0.0003], ["Ga", 0.1731, 0.3461, 0.002], ["Ga", 0.335, 0.6723, 0.9999], ["Ga", 0.3192, 0.1593, 0.002], ["Ga", 0.5026, 0.4929, 0.0027], ["Ga", 0.6585, 0.8165, 0.9996], ["Ga", 0.5007, 0.0089, 0.0002], ["Ga", 0.6658, 0.33, 0.0002], ["Ga", 0.8461, 0.6681, 0.0021], ["Ga", 0.8376, 0.1581, 0.0005], ["N", 0.1661, 0.6651, 0.0148], ["N", 0.3343, 0.0018, 0.0161], ["N", 0.156, 0.1688, 0.0153], ["N", 0.3429, 0.5092, 0.0153], ["N", 0.5026, 0.8389, 0.0136], ["N", 0.4962, 0.3226, 0.0151], ["N", 0.6726, 0.6593, 0.0151], ["N", 0.8261, 0.9876, 0.0143], ["N", 0.6748, 0.1684, 0.0139], ["N", 0.8308, 0.4944, 0.0159], ["N", 0.0069, 0.836, 0.0157], ["N", 0.998, 0.3313, 0.015], ["Ga", 0.1682, 0.6681, 0.0579], ["Ga", 0.334, 0.0006, 0.0578], ["Ga", 0.1647, 0.1665, 0.0575], ["Ga", 0.335, 0.5018, 0.0576], ["Ga", 0.5011, 0.835, 0.0565], ["Ga", 0.4994, 0.3313, 0.0574], ["Ga", 0.6676, 0.6663, 0.0574], ["Ga", 0.8321, 0.9977, 0.0568], ["Ga", 0.6677, 0.1668, 0.0567], ["Ga", 0.8314, 0.4991, 0.0584], ["Ga", 0.0013, 0.8345, 0.0577], ["Ga", 0.9993, 0.3315, 0.058], ["N", 0.0, 0.5, 0.0712], ["N", 0.1667, 0.8333, 0.0712], ["N", 0.0, 0.0, 0.0712], ["N", 0.1667, 0.3333, 0.0712], ["N", 0.3333, 0.6667, 0.0712], ["N", 0.3333, 0.1667, 0.0712], ["N", 0.5, 0.5, 0.0712], ["N", 0.6667, 0.8333, 0.0712], ["N", 0.5, 0.0, 0.0712], ["N", 0.6667, 0.3333, 0.0712], ["N", 0.8333, 0.6667, 0.0712], ["N", 0.8333, 0.1667, 0.0712], ["Ga", 0.0, 0.5, 0.1142], ["Ga", 0.1667, 0.8333, 0.1142], ["Ga", 0.0, 0.0, 0.1142], ["Ga", 0.1667, 0.3333, 0.1142], ["Ga", 0.3333, 0.6667, 0.1142], ["Ga", 0.3333, 0.1667, 0.1142], ["Ga", 0.5, 0.5, 0.1142], ["Ga", 0.6667, 0.8333, 0.1142], ["Ga", 0.5, 0.0, 0.1142], ["Ga", 0.6667, 0.3333, 0.1142], ["Ga", 0.8333, 0.6667, 0.1142], ["Ga", 0.8333, 0.1667, 0.1142], ["N", 0.1667, 0.6667, 0.1283], ["N", 0.3333, 1.0, 0.1283], ["N", 0.1667, 0.1667, 0.1283], ["N", 0.3333, 0.5, 0.1283], ["N", 0.5, 0.8333, 0.1283], ["N", 0.5, 0.3333, 0.1283], ["N", 0.6667, 0.6667, 0.1283], ["N", 0.8333, 1.0, 0.1283], ["N", 0.6667, 0.1667, 0.1283], ["N", 0.8333, 0.5, 0.1283], ["N", 0.0, 0.8333, 0.1283], ["N", 1.0, 0.3333, 0.1283], ["Ga", 0.1667, 0.6667, 0.1713], ["Ga", 0.3333, 1.0, 0.1713], ["Ga", 0.1667, 0.1667, 0.1713], ["Ga", 0.3333, 0.5, 0.1713], ["Ga", 0.5, 0.8333, 0.1713], ["Ga", 0.5, 0.3333, 0.1713], ["Ga", 0.6667, 0.6667, 0.1713], ["Ga", 0.8333, 1.0, 0.1713], ["Ga", 0.6667, 0.1667, 0.1713], ["Ga", 0.8333, 0.5, 0.1713], ["Ga", 0.0, 0.8333, 0.1713], ["Ga", 1.0, 0.3333, 0.1713], ["N", 0.0, 0.5, 0.1854], ["N", 0.1667, 0.8333, 0.1854], ["N", 0.0, 0.0, 0.1854], ["N", 0.1667, 0.3333, 0.1854], ["N", 0.3333, 0.6667, 0.1854], ["N", 0.3333, 0.1667, 0.1854], ["N", 0.5, 0.5, 0.1854], ["N", 0.6667, 0.8333, 0.1854], ["N", 0.5, 0.0, 0.1854], ["N", 0.6667, 0.3333, 0.1854], ["N", 0.8333, 0.6667, 0.1854], ["N", 0.8333, 0.1667, 0.1854], ["Ga", 0.0, 0.5, 0.2284], ["Ga", 0.1667, 0.8333, 0.2284], ["Ga", 0.0, 0.0, 0.2284], ["Ga", 0.1667, 0.3333, 0.2284], ["Ga", 0.3333, 0.6667, 0.2284], ["Ga", 0.3333, 0.1667, 0.2284], ["Ga", 0.5, 0.5, 0.2284], ["Ga", 0.6667, 0.8333, 0.2284], ["Ga", 0.5, 0.0, 0.2284], ["Ga", 0.6667, 0.3333, 0.2284], ["Ga", 0.8333, 0.6667, 0.2284], ["Ga", 0.8333, 0.1667, 0.2284], ["N", 0.1667, 0.6667, 0.2425], ["N", 0.3333, 1.0, 0.2425], ["N", 0.1667, 0.1667, 0.2425], ["N", 0.3333, 0.5, 0.2425], ["N", 0.5, 0.8333, 0.2425], ["N", 0.5, 0.3333, 0.2425], ["N", 0.6667, 0.6667, 0.2425], ["N", 0.8333, 1.0, 0.2425], ["N", 0.6667, 0.1667, 0.2425], ["N", 0.8333, 0.5, 0.2425], ["N", 0.0, 0.8333, 0.2425], ["N", 1.0, 0.3333, 0.2425], ["H", 0.3333, 1.0, 0.2649], ["H", 0.1667, 0.1667, 0.2649], ["H", 0.3333, 0.5, 0.2649], ["H", 0.5, 0.8333, 0.2649], ["H", 0.6667, 0.6667, 0.2649], ["H", 0.6667, 0.1667, 0.2649], ["H", 0.8333, 0.5, 0.2649], ["H", 0.0, 0.8333, 0.2649], ["H", 1.0, 0.3333, 0.2649], ["O", 0.4393, 0.2906, 0.7736], ["O", 0.3865, 0.2125, 0.8482], ["Sm", 0.8301, 0.9926, 0.6806], ["O", 0.5891, 0.4099, 0.8992], ["Sm", 0.7629, 0.7366, 0.7499], ["O", 0.1897, 0.7741, 0.8982], ["O", 0.3087, 0.3315, 0.9161], ["O", 0.5196, 0.035, 0.6508], ["O", 0.9223, 0.8148, 0.8443], ["O", 0.4143, 0.0792, 0.901], ["O", 0.1257, 0.7018, 0.7724], ["Sm", 0.5955, 0.9414, 0.7467], ["O", 0.8246, 0.5968, 0.7809], ["O", 0.823, 0.7422, 0.9128], ["Sm", 0.3928, 0.4079, 0.8711], ["Sm", 0.6002, 0.2524, 0.8667], ["O", 0.8158, 0.659, 0.6577], ["Sm", 0.7271, 0.7014, 0.8673], ["O", 0.0241, 0.0144, 0.6595], ["Sm", 0.6238, 0.446, 0.8005], ["O", 0.5912, 0.6007, 0.7156], ["O", 0.3598, 0.7268, 0.8493], ["Sm", 0.4979, 0.1859, 0.7352], ["O", 0.7871, 0.9352, 0.7273], ["O", 0.6139, 0.0897, 0.7052], ["O", 0.425, 0.3009, 0.7053], ["Sm", 0.3778, 0.8854, 0.6826], ["O", 0.0132, 0.2335, 0.8962], ["O", 0.9401, 0.7385, 0.7244], ["Sm", 0.7745, 0.9089, 0.9309], ["O", 0.6535, 0.8128, 0.8335], ["Al", 0.9483, 0.3232, 0.8736], ["Sm", 0.5724, 0.8898, 0.8686], ["Sm", 0.4515, 0.6324, 0.8119], ["O", 0.8157, 0.9572, 0.8793], ["O", 0.3444, 0.7013, 0.9605], ["Sm", 0.1315, 0.9205, 0.7488], ["Sm", 0.2605, 0.6412, 0.7453], ["O", 0.1791, 0.8023, 0.8411], ["Sm", 0.255, 0.199, 0.8066], ["O", 0.9952, 0.2019, 0.7034], ["Sm", 0.3924, 0.5543, 0.9381], ["O", 0.7286, 0.3614, 0.8282], ["O", 0.903, 0.2228, 0.8405], ["Sm", 0.8835, 0.9837, 0.82], ["O", 0.2059, 0.8556, 0.9623], ["O", 0.5139, 0.6513, 0.8954], ["O", 0.9819, 0.5177, 0.6546], ["Al", 0.9971, 0.0813, 0.8795], ["O", 0.3112, 0.968, 0.72], ["O", 0.8973, 0.6545, 0.9644], ["O", 0.8605, 0.1431, 0.9599], ["Sm", 0.3757, 0.9118, 0.8079], ["Sm", 0.0909, 0.3968, 0.8115], ["Sm", 0.0404, 0.8266, 0.932], ["O", 0.5421, 0.0832, 0.7747], ["O", 0.7651, 0.0197, 0.7824], ["Sm", 0.105, 0.1971, 0.9401], ["O", 0.2614, 0.1455, 0.964], ["O", 0.181, 0.3961, 0.9636], ["O", 0.9696, 0.9635, 0.9603], ["Sm", 0.4412, 0.2382, 0.9358], ["O", 0.2668, 0.4879, 0.7757], ["O", 0.0591, 0.1933, 0.7961], ["Sm", 0.6488, 0.47, 0.6864], ["O", 0.4334, 0.7872, 0.7792], ["Sm", 0.455, 0.6244, 0.6807], ["O", 0.1889, 0.3408, 0.6549], ["Sm", 0.405, 0.4377, 0.7439], ["O", 0.4419, 0.7742, 0.7153], ["O", 0.4995, 0.4806, 0.6541], ["O", 0.0824, 0.021, 0.9042], ["Sm", 0.3762, 0.8806, 0.9318], ["Al", 0.6633, 0.1646, 0.6699], ["Sm", 0.7357, 0.1876, 0.8042], ["O", 0.9239, 0.3346, 0.7726], ["O", 0.5049, 0.0658, 0.9617], ["Sm", 0.199, 0.1994, 0.6899], ["O", 0.0779, 0.5837, 0.7122], ["Sm", 0.72, 0.1888, 0.9349], ["O", 0.8188, 0.174, 0.6567], ["Sm", 0.0085, 0.7571, 0.8079], ["O", 0.0755, 0.499, 0.8619], ["O", 0.6301, 0.7474, 0.9611], ["Sm", 0.2215, 0.9977, 0.8683], ["Sm", 0.0131, 0.7077, 0.68], ["O", 0.5711, 0.5285, 0.8389], ["O", 0.5552, 0.0481, 0.8402], ["O", 0.4961, 0.4583, 0.963], ["Sm", 0.9139, 0.5115, 0.7486], ["O", 0.2843, 0.411, 0.8306], ["O", 0.2672, 0.4673, 0.7106], ["Sm", 0.9625, 0.1412, 0.7517], ["O", 0.6776, 0.3465, 0.9594], ["O", 0.9437, 0.8948, 0.7802], ["Al", 0.1932, 0.6838, 0.8651], ["O", 0.7068, 0.3868, 0.727], ["O", 0.3046, 0.6721, 0.6563], ["Sm", 0.0693, 0.4126, 0.6824], ["O", 0.1945, 0.8692, 0.6555], ["O", 0.2197, 0.9807, 0.7963], ["O", 0.0963, 0.098, 0.8485], ["O", 0.6099, 0.9671, 0.917], ["O", 0.6361, 0.8262, 0.6572], ["O", 0.6643, 0.3129, 0.6563], ["Sm", 0.6999, 0.5514, 0.9386], ["O", 0.568, 0.5961, 0.7762], ["O", 0.8003, 0.3007, 0.8927], ["O", 0.1604, 0.1321, 0.7386]]}, "definitions": "The barrier for holes is the channel's valence edge less the insulator's, and that for electrons is the insulator's conduction edge less the channel's. By our own rule, the glass's valence edge passes over one filled level for every 20 anions, which in oxides usually puts it 0.2 to 0.7 eV under the highest, and with nitrogen can put it further. Its conduction edge passes over up to as many empty levels that are spread over fewer than ten atoms.", "run_times": ["r²SCAN and HSE06 on the channel's crystal in our DFT code (4 atoms): 11 s on 16 vCPUs (Intel Xeon).", "melt, quench and vibrations of the glass with PET-MAD, 6 runs (100 atoms): 1,375 to 1,920 s each on 4 vCPUs (AMD EPYC).", "r²SCAN relaxation of the glass in our DFT code, 6 runs (100 atoms): 152 to 867 s each on 16 vCPUs (AMD EPYC).", "levels of the glass in our DFT code, once with HSE06 and twice with dielectric-dependent PBE0, 6 runs (100 atoms): 236 to 836 s each on 16 vCPUs (AMD EPYC, Intel Xeon).", "melt and quench of the insulator on the channel with PET-MAD, 10 runs (277 atoms): 708 to 2,020 s each on 16 vCPUs (AMD EPYC, Intel Xeon).", "r²SCAN relaxation of the stack in our DFT code, 10 runs (367 atoms): 465 to 1,003 s each on 16 vCPUs (AMD EPYC, Intel Xeon)."]}